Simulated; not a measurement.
{"formula": "Pd5AgAu4", "space_group": "P4/mmm", "property": "Bader charges", "method": {"name": "r²SCAN, with Bader's analysis of the density", "program": "our DFT code", "known_error": "In our tests on over 100 crystals, our DFT code's and VASP's mean charges of an element differed by 0.01 e in the median, and by about 0.3 e at most, in perchlorates, where our DFT code's match a calculation with all the electrons."}, "notes": ["Sites are numbered by element in the order of the structure's list, and are given only where an element's atoms differ by 0.05 e or more.", "A Bader charge is not an oxidation state: in a salt it's usually smaller, and in an alloy it also counts how the atoms share the space.", "Our own script averages the atoms' charges, and gives any maximum of the density on a bond between two like atoms of a non-metal or metalloid to those atoms.", "Electrons between the atoms, as in an electride, count as an atom's unless the density has a maximum there.", "The values leave out spin–orbit coupling."], "structure": {"cell": {"a": 2.841, "c": 19.982}, "sites": [["Pd", "1a", 0, 0, 0], ["Pd", "2g", 0, 0, 0.2003], ["Pd", "2g", 0, 0, 0.4005], ["Ag", "1d", 0.5, 0.5, 0.5], ["Au", "2h", 0.5, 0.5, 0.1001], ["Au", "2h", 0.5, 0.5, 0.3005]], "relaxed_in": "r²SCAN", "starting_structure": "a calculated one from the Alexandria database"}, "values": {"mean_charges_e": {"Pd": 0.03, "Ag": 0.13, "Au": -0.07}, "charges_of_unlike_sites_e": {"Pd1": 0.07, "Pd2": 0.07, "Pd3": -0.03}, "mean_basin_volumes_Å3": {"Pd": 15.4, "Ag": 15.6, "Au": 17.2}}, "ground_state": {"method": "r²SCAN", "program": "our DFT code", "energy_above_hull_meV_per_atom": 20, "magnetic_order": "none"}, "run_times": {"this_property": ["Our DFT code, r²SCAN single point with Bader charges (10 atoms, 576 k-points): 27 s on 4 vCPUs (AMD EPYC)."]}}